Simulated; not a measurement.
{"formula": "Ga2TiF6", "space_group": "P-3m1", "property": "effective masses", "method": {"name": "r²SCAN+U+rVV10 without spin–orbit coupling or phonons, as the bare bands' conductivity masses, averaged over each edge's carriers at 300 K", "program": "The DFT code and BoltzTraP2 26.3.1", "known_error": "We have no test on bands as narrow as its electrons', whose masses depend strongly on the functional and the U, and whose real carriers often hop as small polarons."}, "notes": ["A carrier's mass is the harmonic mean over directions.", "The distance to the next band is the least at one k-point, among the states within 0.1 eV of the edge.", "The remaining notes are on the crystal's structure and ground state.", "In our tests on five chlorides and bromides, the gap in r²SCAN with a U was up to 1.5 eV too narrow. We have tested no fluoride, whose gap may be several eV too narrow."], "caution": "Some of these results are doubtful; see the notes after them.", "values": {"electron_mass_mₑ": 17, "electron_masses_by_direction_mₑ": {"in the ab plane": 16, "along c": 20}, "electron_density_of_states_mass_mₑ": 15, "effective_density_of_conduction_states_at_300_K_per_cm3": 1.5e+21, "conduction_bottom_at": "K", "distance_to_the_next_conduction_band_eV": 0.0, "hole_mass_mₑ": 0.38, "hole_masses_by_direction_mₑ": {"in the ab plane": 0.26, "along c": 4.0}, "hole_density_of_states_mass_mₑ": 0.61, "effective_density_of_valence_states_at_300_K_per_cm3": 1.2e+19, "valence_top_at": "Γ", "distance_to_the_next_valence_band_eV": "over 3"}, "structure": {"cell": {"a": 5.381, "c": 5.969}, "sites": [["Ga", "2d", "1/3", "2/3", 0.4153], ["Ti", "1a", 0, 0, 0], ["F", "6i", 0.1635, 0.8365, 0.1825]], "relaxed_in": "r²SCAN+U+rVV10 (U = 1.4 eV on Ti)", "starting_structure": "a calculated one from the Alexandria database"}, "ground_state": {"method": "r²SCAN+U+rVV10", "program": "dft", "energy_above_hull_meV_per_atom": 181, "magnetic_order": "none"}, "notes_on_the_results": {"notes": ["Holes, whose edge lies at Γ: 0.26 mₑ in the ab plane and 4.05 along c, with a harmonic mean of 0.38. Their density-of-states mass, with all bands and valleys, is 0.61 mₑ. At the edge's own wavevector, the next band lies 3.63 eV lower. Among the states within 0.1 eV of the edge, that vertical distance falls to about 3.07 eV.", "The gap of these bands, 0.70 eV, is well under HSE06's with spin–orbit coupling, 1.23, so a light band's mass is probably too light.", "The remaining notes are on the crystal's structure and ground state.", "The crystal's relaxation moved far from the starting structure."]}, "run_times": {"this_property": ["r²SCAN+U+rVV10 single point with band energies (9 atoms, 336 k-points, bands at 55 k-points): 11 s on 4 vCPUs (AMD EPYC).", "r²SCAN+U+rVV10 single point with band energies, 5 runs (9 atoms, 336 k-points): from 6 s (bands at 75 k-points) to 10 s (bands at 320 k-points) on 16 vCPUs (AMD EPYC), summing to 41 s.", "BoltzTraP2, band interpolation and Boltzmann transport (9 atoms, 4 bands, 392 irreducible k-points): 33 s on 4 vCPUs (AMD EPYC).", "Together these used 14 vCPU-minutes."]}}